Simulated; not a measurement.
{"formula": "MnFeGe", "space_group": "P-3m1", "property": "vacancy", "of": {"defect": "Fe vacancy", "charge": 0}, "method": {"name": "r²SCAN supercell, relaxed in a fixed cell", "program": "dft", "known_error": "In 25 pure metals the vacancy's energy was 0.3 eV from the measured one on average and up to 1.1 eV off; no alloy or metallic compound was checked, and of magnetic compounds only two oxides, whose O vacancies were 0.3 and 0.9 eV too high."}, "notes": ["It is in a ferrimagnetic supercell of 72 atoms that repeats every 9.8 Å.", "The remaining notes are on the crystal's structure and ground state.", "r²SCAN puts the magnetic metals Cr, Fe and Co too low in energy beside many of their compounds, so one that has been made can seem unstable, most of all where that element is among its competing phases.", "r²SCAN can give a metal moments that are too large, or that the real one lacks, and can choose the wrong order.", "r²SCAN's large moments on Mn made several metals' volumes over 5% too large in our tests."], "caution": "Some of these results are doubtful; see the notes after them.", "values": {"formation_energy_with_its_atom_put_in_its_element_eV": -0.24, "the_same_with_no_atom_moved_eV": 0.0, "element_as": "ferromagnetic bcc Fe (space group Im-3m)", "change_of_net_moment_muB": -1.9}, "structure": {"cell": {"a": 4.132, "c": 5.325}, "sites": [["Mn", "1a", 0, 0, 0], ["Mn", "1b", 0, 0, 0.5], ["Fe", "2d", "1/3", "2/3", 0.2014], ["Ge", "2d", "1/3", "2/3", 0.7387]], "relaxed_in": "r²SCAN", "starting_structure": "a calculated one from the Open Quantum Materials Database"}, "ground_state": {"method": "r²SCAN", "program": "dft", "energy_above_hull_meV_per_atom": 97, "magnetic_order": "ferrimagnetic"}, "notes_on_the_results": {"notes": ["Since its energy is below zero, the perfect crystal would give up some Fe to the element.", "Relaxing moves the nearest atoms: 5 Ge by between 0.16 Å inwards and 0.14 Å outwards; 6 Mn by between 0.11 Å inwards and 0.01 Å outwards.", "A learned potential (PET-OMat) finds the crystal itself ready to distort, which may be its own error, so DFT started from the undistorted crystal. Other minima weren't looked for, and one may be lower.", "The remaining notes are on the crystal's structure and ground state.", "The crystal's relaxation began in space group P6_3/mmc with 6 atoms in the primitive cell, and didn't keep that symmetry.", "The crystal lies 97 meV per atom above another structure of this formula, one built by analogy with a form of MnNiGe, in space group Pnma.", "Against the structure on which the magnetic orders were first compared, the lowest one's relaxation strains the crystal by up to 1.3% and shifts atoms by up to 0.26 Å."]}, "run_times": {"this_property": ["The learned potential PET-OMat, relaxations of a supercell with a vacancy (71 atoms, 1 defect position): 96 s on 16 vCPUs (AMD EPYC).", "r²SCAN relaxation in a fixed cell, 2 runs (3×3×3 k-mesh, spin-polarised): 2.9 min (71 atoms, 6 steps) and 3.1 min (72 atoms, 5 steps) on 16 vCPUs (AMD EPYC).", "r²SCAN single point, 3 runs (spin-polarised): from 42 s (6 atoms, 1,920 k-points) to 8.6 min (71 atoms, 160 k-points) on 16 vCPUs (AMD EPYC), summing to 11 min.", "r²SCAN single point (6 atoms, 324 k-points, spin-polarised): 13 s on 4 vCPUs (AMD EPYC).", "Together these used 5.0 vCPU-hours.", "Its runs, timed or not, include those on the perfect crystal, but not any shared ones behind its element's energy."]}}